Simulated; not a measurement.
{"formula": "CaNiRhP2", "space_group": "I4/mmm", "property": "plasma frequency and Fermi velocity", "method": {"name": "r²SCAN", "program": "The DFT code and BoltzTraP2 26.3.1", "known_error": "In our tests on 28 metals, its plasma frequencies missed the measured ones by 13% in the median and were mostly too high, most of all in the magnets Fe and FeSn, at 1.7 and 2.6 times the measured."}, "notes": ["BoltzTraP2 interpolated the bands from 6206 irreducible k-points. The sums over the Fermi surface are at 300 K, without spin–orbit coupling. The plasma frequency is Drude's, unscreened. All electrons are taken to have one mean free path λ, which isn't calculated. Correlations that make electrons heavier are left out."], "values": {"plasma_frequency_eV": 3.63, "rms_fermi_velocity_1e5_m_per_s": 5.47, "resistivity_times_mean_free_path_1e-16_ohm_m2": 22.0, "lowest_plasma_frequency_eV": 1.34, "highest_plasma_frequency_eV": 4.34, "resistivity_times_mean_free_path_along_best_axis_1e-16_ohm_m2": 15.5, "resistivity_times_mean_free_path_along_worst_axis_1e-16_ohm_m2": 134}, "structure": {"cell": {"a": 4.009, "c": 18.704}, "sites": [["Ca", "4e", 0, 0, 0.1273], ["Ni", "4e", 0, 0, 0.3055], ["Rh", "4c", 0, 0.5, 0], ["P", "4d", 0, 0.5, 0.25], ["P", "4e", 0, 0, 0.4257]], "relaxed_in": "r²SCAN", "starting_structure": "a calculated one, made by putting other elements into a structure from the Materials Project or the Crystallography Open Database and relaxing it with the learned potential PET-OMat"}, "ground_state": {"method": "r²SCAN", "program": "dft", "energy_above_hull_meV_per_atom": 49, "magnetic_order": "none"}, "notes_on_the_results": {"notes": ["The plasma frequency is 4.34 eV in the ab plane and 1.34 along c, with a root mean square of 3.63. On their own k-mesh, these sums have 0.25 states per eV and atom at the Fermi level.", "The resistivity times λ is 15.5 × 10⁻¹⁶ Ω m² in the ab plane and 134 along c, with a harmonic mean of 22.0."]}, "run_times": {"this_property": ["r²SCAN single point with band energies (10 atoms, 400 k-points, bands at 60 k-points): 23 s on 4 vCPUs (Intel Xeon).", "r²SCAN single point with band energies, 15 runs (10 atoms, 400 k-points): from 8 s (bands at 320 k-points) to 47 s (bands at 918 k-points) on 16 vCPUs, summing to 4.7 min.", "BoltzTraP2, band interpolation and Boltzmann transport, 5 runs (10 atoms, 5 bands): from 4 s (60 irreducible k-points) to 42 s (2,208 irreducible k-points) on 4 vCPUs (AMD EPYC), summing to 64 s.", "BoltzTraP2, band interpolation and Boltzmann transport (10 atoms, 5 bands, 6,206 irreducible k-points): 2.9 min on 32 vCPUs (Intel Xeon).", "Together these used 2.9 vCPU-hours."]}}